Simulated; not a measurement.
{"formula": "Rb3MgCd2Br9", "space_group": "P-3m1", "property": "spin–orbit splittings at the band edges", "method": {"name": "r²SCAN with spin–orbit coupling", "program": "dft", "known_error": "In our tests on 11 semiconductors with no atom heavier than tellurium, r²SCAN's split-off energies were typically 5% under the measured ones (in Carrier and Wei, arXiv:cond-mat/0403409), while its gaps are usually too narrow, and its spin splittings have had only one test against measurement (Sakano et al., arXiv:1205.3005)."}, "notes": ["The bands, and so the gap, were made self-consistent with spin–orbit coupling, with no atom moved.", "The crystal has an inversion, which with time reversal keeps every level twofold, so no band's spins are split.", "The remaining notes are on the crystal's structure and ground state.", "The gap of a halide in r²SCAN+rVV10 is typically 25 to 35% too narrow, by our tests."], "values": {"r²SCAN_gap_without_the_coupling_eV": 2.06, "r²SCAN_gap_with_the_coupling_eV": 1.94, "valence_top_at": "A", "conduction_bottom_at": "Γ", "valence_spin_splitting_meV": 0, "valence_spin_splitting_coefficient_α_eV_Å": 0, "conduction_spin_splitting_meV": 0, "conduction_spin_splitting_coefficient_α_eV_Å": 0}, "structure": {"cell": {"a": 7.644, "c": 9.365}, "sites": [["Rb", "1a", 0, 0, 0], ["Rb", "2d", "1/3", "2/3", 0.3314], ["Mg", "1b", 0, 0, 0.5], ["Cd", "2d", "1/3", "2/3", 0.8281], ["Br", "3e", 0.5, 0, 0], ["Br", "6i", 0.1635, 0.8365, 0.6627]], "relaxed_in": "r²SCAN+rVV10", "starting_structure": "a calculated one from the Alexandria database"}, "ground_state": {"method": "r²SCAN+rVV10", "program": "dft", "energy_above_hull_meV_per_atom": 43, "magnetic_order": "none"}, "notes_on_the_results": {"notes": ["Without the coupling, the valence edge at A has three levels within 1.0 meV. With it, the second pair of levels there lies 2.7 meV lower than the first, and the third 302 meV lower. The closest fit to one threefold level has a split-off energy of 301 meV. That doesn't count as a value, since without the coupling another level lies only 229 meV beyond them, and may be among those pairs.", "Without the coupling, the conduction edge isn't a threefold level that lies clear of the other bands, so it gets no split-off energy."]}, "run_times": {"this_property": ["r²SCAN single point, 2 runs (15 atoms): 14 s (18 k-points) and 15 s (100 k-points) on 4 vCPUs.", "r²SCAN single point with band energies, 2 runs (15 atoms, 18 k-points): 12 s (bands at 6 k-points) and 29 s (bands at 24 k-points) on 4 vCPUs (Intel Xeon).", "r²SCAN+SOC single point with band energies (15 atoms, 18 k-points, with a search for the band edges over many further k-points): 23 s on 16 vCPUs (Intel Xeon).", "Together these used 11 vCPU-minutes."]}}